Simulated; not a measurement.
{"film": "amorphous Nb₂O₅", "guest": "Zn", "charge": "+2", "method": "Plane-wave PAW DFT in our DFT code, at Γ, in fixed periodic cells with one added atom of the guest. Many starts were proposed by a learned potential, and r²SCAN found every structure here, with a cutoff of 330 eV, coarse grids and a held total spin. Energies are single points at those structures, with a free spin and the program's search for lower electronic states, in r²SCAN, r²SCAN+rVV10 and PBEsol at 570 eV, and in HSE06 and DD-PBE0 at 510 eV. (The cutoffs are smooth, and the program's warnings quote their upper ends, 10% higher.) Another method may prefer another site, spin or path than r²SCAN's. DD-PBE0 is PBE0 with 1/ε∞ of exact exchange, here 0.21. A full shell with a wide gap was tested for a magnetic state only in r²SCAN. There is no spin–orbit coupling, and no thermal or zero-point term. A cell's highest filled and lowest empty Kohn–Sham levels are given where they lie at the guest, shifted for its images, which can put them outside the gap.", "cells": "The film is modelled by 6 periodic cells, with no surface, which were chosen from 8 for a low energy and a wide gap. First the learned potential PET-MAD-S 1.6 quenched them from the melt at a median rate of about 60 K/ps, with springs to keep hot anions from pairing. r²SCAN, in an earlier build of our DFT code, then aged each by keeping whichever of over 100 local disturbances lowered it, and r²SCAN+rVV10 relaxed it to zero stress. This record uses 2 of them.", "check_against_measurements": "This film and charge haven't been checked. In the method's main check, which it missed, singly charged ions' barriers in SiO₂ and As₂Se₃ were about a quarter too low. Six looser comparisons were from 56% too low to 31% too high, and four disputed or doubtful measurements were missed by factors of 2 to 9.", "known_errors": "Cells' barriers scatter by a median 21% of their mean. A missed chain leaves a barrier too high, and a missed site too low. Searched twice as hard from another seed, 11 barriers under 2.8 eV moved by a mean of 7% (37% at worst). Higher ones are usually too high: 11 moved by a mean of 12% (39% at worst), mostly downwards. The RPA, at r²SCAN's structures, differed from 113 full shells' barriers by a mean of 4%, and VASP's r²SCAN from 14 barriers by 1%. In cells four times as large, 9 barriers at charge +1 moved by a mean of 1.4%, and 3 other saddles weren't found again. Real films have rarer and deeper traps, and other defects, than a few small cells do.", "film_alone": {"atoms_in_a_cell": {"Nb": 30, "O": 75}, "density_g_per_cm3": 4.68, "r²SCAN_permittivity_at_Γ_as_a_median_of_three_cells": {"static": 28.26, "optical": 4.8}, "gap_at_Γ_eV": {"r²SCAN": 3.12, "r²SCAN+rVV10": 3.12, "PBEsol": 2.72, "HSE06": 4.12, "DD-PBE0": 4.53}}, "definitions": "A cell's barrier is the highest top on the lowest chain of hops found that takes the guest from its lowest site to a site at least 10 Å away, and counts from the lowest site. The search, in r²SCAN, pulled the guest from the low sites in many directions, ran elastic bands between some of them, converged the saddles that mattered, and relaxed to both sides of each. The other methods were run only at the first site and r²SCAN's one or two highest tops, so they can miss their own highest. It's that atom's own barrier, with no field and no other defect. The charge is the whole cell's, and the barrier has no correction for its images. The film's strain energy is that of its atoms as they stand, with the guest taken away, over the untouched film. Its lasting change compares the last site with the first, each emptied and relaxed. Two of the film's atoms count as bonded up to 0.33 Å over their covalent radii's sum, unless both are Si, Ge, B or P and they share two or more N, O or C neighbours. A bond is listed as broken or made only if their distance also changes by over 0.5 Å, and a metal's contacts with metals, Si or Ge aren't listed.", "this_charge's_mean_energy_over_the_stablest_at_mid-gap_eV": {"r²SCAN": 0.0, "HSE06": 0.0}, "mean_barrier_eV": {"r²SCAN": 1.14, "r²SCAN+rVV10": 1.15, "PBEsol": 0.98, "HSE06": 1.12, "DD-PBE0": 1.11}, "methods_spread_percent_of_r²SCAN's": 15, "methods_agree_on_the_cells'_order": false, "rates": {"about": "log₁₀ of the rate a second of such a move, from each method's mean barrier, with an assumed prefactor of 10¹³ a second, no field, and the film and the charge unchanged. An error of 0.2 eV is 1.5 powers of ten at 400 °C.", "100 °C": {"r²SCAN": -2.4, "r²SCAN+rVV10": -2.5, "PBEsol": -0.2, "HSE06": -2.1, "DD-PBE0": -2.0, "r²SCAN's_slowest_and_fastest_cells": [-2.5, -2.4]}, "400 °C": {"r²SCAN": 4.5, "r²SCAN+rVV10": 4.4, "PBEsol": 5.7, "HSE06": 4.6, "DD-PBE0": 4.7, "r²SCAN's_slowest_and_fastest_cells": [4.4, 4.4]}}, "by_cell": {"cell 1": {"search": "263 pulls and 9 bands met 104 sites and 26 converged saddles, in 8,523 force calls, of which the last 3,623 gained little or nothing.", "barrier_eV": {"r²SCAN": 1.15, "r²SCAN+rVV10": 1.18, "PBEsol": 0.98, "HSE06": 1.04, "DD-PBE0": 1.03}, "r²SCAN": {"lowest_site": {"film's_bonds_changed": {"broken": {"Nb–O": 2}, "made": {"Nb–O": 2}}, "neighbours_Å": "O 2.01, O 2.04, O 2.14, O 2.18, O 2.26, O 2.27", "guest's_Bader_charge_e": 1.43, "cell's_moment_μB": 0, "film's_strain_energy_eV": 1.83, "atoms_within_3.6_Å_of_the_guest_xyz": "O -2.00 0.09 -0.16; O 0.62 -1.66 1.00; O 1.93 0.81 0.45; O -0.36 1.54 1.50; O 0.19 1.00 -2.01; O 0.52 -1.57 -1.55; O 1.30 -0.04 2.90; O -1.39 2.82 -0.54; Nb -2.51 1.89 0.69; Nb 1.24 1.99 2.22; Nb 1.00 -0.37 -3.09; Nb 3.32 0.14 -0.50; Nb 1.48 -3.10 -0.36; O 2.87 -1.88 -0.48; O 2.63 0.13 -2.29; Nb -3.23 -1.30 0.53; O -1.21 -0.73 -3.27; Nb -0.15 2.99 -1.94"}, "highest_top": {"distance_from_the_lowest_site_Å": 4.2, "film's_bonds_changed_since_then": {"broken": {"Nb–O": 2}, "made": {"Nb–O": 2}}, "neighbours_Å": "O 1.83, O 1.85, O 2.03", "guest's_Bader_charge_e": 1.34, "cell's_moment_μB": 0, "film's_strain_energy_eV": 1.94, "atoms_within_3.6_Å_of_the_guest_xyz": "O -1.64 0.54 -0.60; O 1.63 0.29 0.84; O -0.85 -0.02 1.85; Nb 0.77 -0.32 2.68; O 0.71 -2.18 1.64; O -1.11 -2.29 -1.45; O 2.07 1.27 -1.81; Nb -2.89 0.82 0.89; Nb 3.05 0.76 -0.39; O -0.21 2.32 -2.21; O 1.07 -0.85 -2.91; Nb -2.43 -0.82 -1.97; O -1.28 0.03 -3.03; Nb 0.56 0.94 -3.28; O 3.26 -1.12 -0.81"}, "hops": [{"top_eV": 0.91, "neighbours_at_the_top_Å": "O 1.88, O 1.91, O 2.08, O 2.38", "next_site_eV": 0.47, "neighbours_there_Å": "O 1.95, O 1.98, O 2.04, O 2.05", "guest_moves_Å": 2.7, "film's_largest_move_Å": 1.1, "lesser_sites_passed": 1}, {"top_eV": 1.15, "neighbours_at_the_top_Å": "O 1.83, O 1.85, O 2.03", "next_site_eV": 0.71, "neighbours_there_Å": "O 1.93, O 1.95, O 2.06, O 2.09", "guest_moves_Å": 3.6, "film's_largest_move_Å": 0.6, "lesser_sites_passed": 2}, {"top_eV": 1.11, "neighbours_at_the_top_Å": "O 1.89, O 1.91, O 1.98", "next_site_eV": 0.63, "neighbours_there_Å": "O 1.91, O 1.94, O 2.01, O 2.02", "guest_moves_Å": 2.5, "film's_largest_move_Å": 0.8, "lesser_sites_passed": 2}, {"top_eV": 1.05, "neighbours_at_the_top_Å": "O 2.01, O 2.02, O 2.10, O 2.10, O 2.44", "next_site_eV": 0.42, "neighbours_there_Å": "O 1.90, O 1.96, O 2.01, O 2.02", "guest_moves_Å": 3.2, "film's_largest_move_Å": 1.1, "lesser_sites_passed": 4}], "film's_bonds_changed_at_the_end": {"broken": {"Nb–O": 4}, "made": {"Nb–O": 1}}, "lasting_change_in_the_film_eV": 0.0}}, "cell 2": {"search": "364 pulls and 16 bands met 90 sites and 18 converged saddles, in 8,306 force calls, of which the last 3,742 gained little or nothing.", "barrier_eV": {"r²SCAN": 1.14, "r²SCAN+rVV10": 1.11, "PBEsol": 0.98, "HSE06": 1.21, "DD-PBE0": 1.2}, "r²SCAN": {"lowest_site": {"film's_bonds_changed": {"broken": {"Nb–O": 1}}, "neighbours_Å": "O 1.92, O 1.93, O 1.94, O 2.08", "guest's_Bader_charge_e": 1.4, "cell's_moment_μB": 0, "film's_strain_energy_eV": 1.78, "atoms_within_3.6_Å_of_the_guest_xyz": "O 1.28 -1.42 0.18; O -0.24 1.56 1.10; O -0.91 -0.05 -1.71; O -0.84 -0.90 1.67; O -3.02 0.15 0.35; Nb -0.83 0.77 2.93; Nb -2.82 -0.26 -1.51; O 1.41 1.54 -2.69; O 0.07 3.24 -1.18; Nb -0.84 -2.73 1.95; Nb 2.53 -2.08 1.26; Nb 0.41 3.42 0.80; Nb 0.28 -0.08 -3.53; O -2.65 -2.15 -0.96"}, "highest_top": {"distance_from_the_lowest_site_Å": 4.4, "film's_bonds_changed_since_then": {"made": {"Nb–O": 2}}, "neighbours_Å": "O 1.93, O 1.93, O 2.01, O 2.14, O 2.44", "guest's_Bader_charge_e": 1.37, "cell's_moment_μB": 0, "film's_strain_energy_eV": 1.88, "atoms_within_3.6_Å_of_the_guest_xyz": "O -1.40 1.32 0.06; O 1.84 -0.59 -0.03; O 0.30 0.39 1.94; O 0.26 0.40 -2.08; O -1.05 -2.06 -0.80; O -1.98 -1.17 1.71; Nb -1.56 0.60 2.34; Nb -0.89 -1.28 -2.48; Nb 2.30 -0.46 -1.89; Nb 2.31 -0.45 2.01; O -2.36 0.01 -2.29; O 1.06 -1.94 -2.50; Nb -2.60 1.62 -1.35; O 2.54 1.62 -1.55; O 0.08 3.46 -0.60; O 2.95 1.38 1.52"}, "hops": [{"top_eV": 0.68, "neighbours_at_the_top_Å": "O 1.83, O 1.88, O 2.10, O 2.43", "next_site_eV": 0.43, "neighbours_there_Å": "O 1.98, O 2.03, O 2.08, O 2.12, O 2.17", "guest_moves_Å": 2.7, "film's_largest_move_Å": 0.7}, {"top_eV": 0.59, "neighbours_at_the_top_Å": "O 2.00, O 2.02, O 2.07, O 2.12, O 2.19", "next_site_eV": 0.47, "neighbours_there_Å": "O 2.01, O 2.02, O 2.07, O 2.13, O 2.21", "guest_moves_Å": 0.1, "film's_largest_move_Å": 0.7}, {"top_eV": 1.14, "neighbours_at_the_top_Å": "O 1.93, O 1.93, O 2.01, O 2.14, O 2.44", "next_site_eV": 0.46, "neighbours_there_Å": "O 2.04, O 2.05, O 2.06, O 2.09, O 2.15, O 2.36", "guest_moves_Å": 3.2, "film's_largest_move_Å": 0.4, "lesser_sites_passed": 1}, {"top_eV": 0.89, "neighbours_at_the_top_Å": "O 1.93, O 1.95, O 2.01, O 2.32", "next_site_eV": 0.29, "neighbours_there_Å": "O 1.97, O 1.98, O 2.03, O 2.11, O 2.36", "guest_moves_Å": 3.4, "film's_largest_move_Å": 0.4}, {"top_eV": 1.06, "neighbours_at_the_top_Å": "O 1.92, O 1.93, O 1.97", "next_site_eV": 0.1, "neighbours_there_Å": "O 1.95, O 1.97, O 1.99, O 1.99", "guest_moves_Å": 4.7, "film's_largest_move_Å": 0.4, "lesser_sites_passed": 1}, {"top_eV": 0.79, "neighbours_at_the_top_Å": "O 1.87, O 1.99, O 2.00", "next_site_eV": 0.61, "neighbours_there_Å": "O 1.90, O 1.94, O 2.06, O 2.06", "guest_moves_Å": 2.4, "film's_largest_move_Å": 0.3, "lesser_sites_passed": 1}], "film's_bonds_changed_at_the_end": {"made": {"Nb–O": 3}}, "lasting_change_in_the_film_eV": -0.05}}}, "run_times": ["further relaxations at one charge, in r²SCAN at the searches' cutoff, in our DFT code, 2 runs (106 atoms): 1,142 to 2,274 s each on 8 vCPUs (AMD EPYC, Intel Xeon).", "a stretch of the search for hops, in r²SCAN at the searches' cutoff, in our DFT code, 6 runs (106 atoms): 644 to 7,527 s each on 16 vCPUs (AMD EPYC, Intel Xeon).", "single points in r²SCAN, with the search for lower states, in our DFT code, 8 runs (105 to 106 atoms): 133 to 376 s each on 8 vCPUs (AMD EPYC, Intel Xeon).", "single points in r²SCAN, then r²SCAN+rVV10, then PBEsol, with the search for lower states, in our DFT code, 6 runs (106 atoms): 105 to 184 s each on 8 vCPUs (AMD EPYC).", "single points in HSE06, then DD-PBE0, with the search for lower states, in our DFT code, 6 runs (106 atoms): 16 to 19 s each on one H100.", "relaxations of the film with the guest taken out, in r²SCAN at the searches' cutoff, in our DFT code, 2 runs (105 atoms): 294 to 354 s each on 4 vCPUs (AMD EPYC 9755, Intel Xeon)."]}